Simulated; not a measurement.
{"formula": "NaMnF3", "space_group": "Pnma", "property": "relaxed structure and ground state", "method": {"name": "r²SCAN+U (U = 1.7 eV on Mn)", "program": "dft", "in_general": "The crystal is relaxed with density functional theory in a plane-wave PAW code, using r²SCAN+U, with spin. That is r²SCAN, a meta-GGA functional, with Dudarev's U of 1.4 eV on Ti, 1 eV on V, 1 eV on Cr, 1.7 eV on Mn, 2.5 eV on Fe, 2.3 eV on Co, 2.4 eV on Ni, 2.7 eV on Mo and 3 eV on W. DFT starts from a learned potential's guess (PET-MAD or PET-OMat) where that lies near the starting structure, and from the starting structure too where the guess goes far. A few collinear magnetic orders are tried wherever a moment survives, and the relaxation keeps the starting symmetry unless such an order, or an order of the orbitals, lowers it. All this is at 0 K, for perfectly ordered crystals, without zero-point energy, spin–orbit coupling or long-range dispersion forces. Each U acts on the metal's d orbitals, made orthogonal to its neighbours' orbitals. Shinagawa et al. fitted the values to oxides' enthalpies and cathodes' voltages (2026, arXiv:2611.35542), and we refitted V's and Fe's to measured enthalpies, since theirs act on other orbitals and are too strong on these. With a U the d electrons can settle in several states, so the DFT code searches for the lowest within the cell. Where its orbitals have less symmetry than the crystal, the atoms are free to follow. Bonding puts some charge into orbitals that are formally empty, most often under 0.4 of an electron for each orbital and spin, but up to about 0.75 in those that point at the anions around trivalent or tetravalent Mn or Ni. So a d shell's printed occupations add up to more than its ion's count, by about 0.3 for a divalent ion in an oxide, 1 for a trivalent one, 2 for a tetravalent one, and 2 to 4.5 where it is formally empty.", "caveats": ["The reference energies of O₂, F₂, Cl₂ and each metal with a U, and most values of U, were fitted to measured formation enthalpies, which may have included this crystal's."]}, "values": {"volume_Å3_per_atom": 12.63, "density_g_per_cm3": 3.55, "formation_energy_eV_per_atom": -2.974, "band_gap_eV": 3.89, "least_direct_gap_eV": 3.99, "magnetic_order": "antiferromagnetic", "net_spin_moment_μB_per_formula_unit": 0.0, "largest_atomic_spin_moment_μB": 4.25}, "structure": {"cell": {"a": 5.756, "b": 7.968, "c": 5.506}, "sites": [["Na", "4c", 0.0616, 0.25, 0.5182], ["Mn", "4a", 0, 0, 0], ["F", "4c", 0.4428, 0.25, 0.3757], ["F", "8d", 0.1951, 0.5656, 0.3098]], "relaxed_in": "r²SCAN+U (U = 1.7 eV on Mn)", "starting_structure": "a measured one from the Crystallography Open Database", "before_relaxation": {"space_group": "Pnma", "cell": {"a": 5.747, "b": 8.004, "c": 5.548}, "sites": [["Na", "4c", 0.0532, 0.25, 0.4926], ["Mn", "4a", 0, 0, 0], ["F", "4c", 0.4466, 0.25, 0.3792], ["F", "8d", 0.1935, 0.5578, 0.3124]]}}, "measured": ["Measured at an unlisted temperature: a = 5.747 Å, b = 8.004 Å and c = 5.548 Å (Ricerca Scientifica 39, 21, 1969; COD 1527946). The relaxed volume is 1.1% smaller. In the measured cell, the relaxed fractional coordinates put every atom within 0.15 Å of its measured place."], "notes_on_the_results": {"notes": ["Relaxed NaMnF₃: space group Pnma, 20 atoms in the primitive cell, 12.63 Å³ per atom, 3.55 g/cm³", "Neighbours: Na has 8 F at 2.27 to 2.87 Å [1 more F at 3.41 Å]. Mn has 6 F (4 at 2.11 and 2 at 2.13 Å) [MnF₆ octahedron, angles 87 to 93°]. F1 has 2 Mn at 2.13 Å and 2 Na at 2.27 and 2.33 Å. F2 has 2 Mn at 2.11 Å and 3 Na (1 at 2.29, 1 at 2.59 and 1 at 2.87 Å). The shortest Na–Mn distance is 3.22 Å, Na–Na 3.85 Å and Mn–Mn 3.98 Å.", "Formation energy: −2.974 eV per atom, from bcc Na (space group Im-3m), Mn's fitted energy and F₂'s fitted energy.", "Magnetism: antiferromagnetic, with no net moment. Spins are opposed in all of the Mn–Mn pairs at 3.98 Å and in none at 5.51 Å. The spins form alternating (110) layers, 2.3 Å apart. The pairs that F bridges at over 140° are Mn–F–Mn at 3.98 Å (142°), all opposed. The moments within atomic spheres, whose radii are about 0.4 of each atom's shortest bond and so grow with it, are Mn ±4.25 μB.", "This is the lowest state found from 17 collinear starts. On the structure relaxed from parallel spins, rougher runs with fewer k-points give the states these energies in meV per Mn, by the share of Mn–Mn pairs that are opposed: this order (all at 3.98 Å, none at 5.51 Å and none at 5.63 Å), −22; 5/6 at 3.98 Å, none at 5.51 Å and half at 5.63 Å, −19.1; 2/3 at 3.98 Å, none at 5.51 Å and all at 5.63 Å, −15.7; 2/3 at 3.98 Å, none at 5.51 Å and half at 5.63 Å, −14.6; parallel, 0. With the full k-points, and relaxed only where that promised a gain, this state lies 22 meV per Mn below parallel spins. This order promised next to none, so its structure is the one to which the parallel start relaxed. The list leaves out further states, from −14.5 up.", "Occupations of the d shells' natural orbitals, out of 1 for each spin, with U = 1.7 eV on Mn: Mn, majority 1.00 × 3, 0.99 × 2 and minority 0.07 × 2, 0.03, 0.02 × 2.", "Band gap (r²SCAN+U): 3.89 eV, indirect, from the zone-boundary point k = (0, 0.5, 0.5) to Γ. The least direct gap is 3.99 eV, at Γ. Here k is in the reciprocal axes of the conventional cell."]}, "run_times": {"this_calculation": ["r²SCAN+U single point, 16 runs (spin-polarised): from 7 s (20 atoms, 24 k-points, light settings) to 40 s (40 atoms, 12 k-points, light settings) on 4 vCPUs, summing to 5.3 min.", "r²SCAN+U single point, 6 runs (spin-polarised): from 6 s (40 atoms, 16 k-points, light settings) to 13 s (20 atoms, 150 k-points) on 16 vCPUs, summing to 53 s.", "r²SCAN+U relaxation (20 atoms, 36 k-points, spin-polarised, 5 steps): 8 s on 16 vCPUs (AMD EPYC).", "r²SCAN+U single point with band energies, 2 runs (20 atoms, 150 k-points, spin-polarised): 19 s (bands at 20 k-points) and 25 s (bands at 93 k-points) on 16 vCPUs (Intel Xeon).", "Together these used 49 vCPU-minutes."]}}